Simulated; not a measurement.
{"formula": "Sr2PbCdCl8", "space_group": "P2/m", "property": "effective masses", "method": {"name": "r²SCAN+rVV10 without spin–orbit coupling or phonons, as the bare bands' conductivity masses, averaged over each edge's carriers at 300 K", "program": "The DFT code and BoltzTraP2 26.3.1", "known_error": "Without spin–orbit coupling, masses in compounds of Tl, Pb, Bi, Po or At can be far off, and in our tests on two lead chalcogenides were about four times the measured ones or more."}, "notes": ["A carrier's mass is the harmonic mean over directions.", "The distance to the next band is the least at one k-point, among the states within 0.1 eV of the edge.", "Spin–orbit coupling on its heavy atoms can change the masses markedly.", "Coordinates of k are in the reciprocal axes of the conventional cell.", "The remaining notes are on the crystal's structure and ground state.", "Without spin–orbit coupling, the gap in r²SCAN+rVV10 of a halide of Tl or Pb is typically about 10% too narrow.", "With spin–orbit coupling a gap in r²SCAN+rVV10 is usually too narrow, so it needn't be nearer the real one than the gap without."], "structure": {"cell": {"a": 6.376, "b": 8.621, "c": 6.487, "beta": 90.48}, "sites": [["Sr", "2i", 0, 0.258, 0], ["Pb", "1g", 0.5, 0, 0.5], ["Cd", "1h", 0.5, 0.5, 0.5], ["Cl", "2m", 0.2478, 0, 0.136], ["Cl", "2n", 0.2619, 0.5, 0.1647], ["Cl", "4o", 0.2656, 0.2698, 0.6409]], "relaxed_in": "r²SCAN+rVV10", "starting_structure": "a calculated one from the Alexandria database"}, "values": {"electron_mass_mₑ": 1.0, "electron_masses_by_direction_mₑ": {"along b": 0.5, "at 13° from c": 1.2, "at 13° from the normal to the bc plane": 9.8}, "electron_density_of_states_mass_mₑ": 1.9, "effective_density_of_conduction_states_at_300_K_per_cm3": 6.4e+19, "conduction_bottom_at": "zone-boundary point k = (0.5, 0, 0)", "distance_to_the_next_conduction_band_eV": 0.12, "hole_mass_mₑ": 1.6, "hole_masses_by_direction_mₑ": {"at 7° from [101]": 1.0, "along b": 1.4, "at 8° from [10−1]": 4.6}, "hole_density_of_states_mass_mₑ": 1.7, "effective_density_of_valence_states_at_300_K_per_cm3": 5.5e+19, "valence_top_at": "zone-boundary point k = (0.5, 0.5, 0)", "distance_to_the_next_valence_band_eV": 0.58}, "ground_state": {"method": "r²SCAN+rVV10", "program": "dft", "energy_above_hull_meV_per_atom": 72, "magnetic_order": "none"}, "run_times": {"this_property": ["r²SCAN+rVV10 single point with band energies, 6 runs (12 atoms, 36 k-points): from 10 s (bands at 52 k-points) to 23 s (bands at 65 k-points) on 16 vCPUs (Intel Xeon), summing to 95 s.", "BoltzTraP2, band interpolation and Boltzmann transport (12 atoms, 3 bands, 618 irreducible k-points): 22 s on 4 vCPUs (AMD EPYC).", "Together these used 27 vCPU-minutes."]}}